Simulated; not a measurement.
{"formula": "VNiRhIr", "space_group": "Pmmm", "property": "Mössbauer parameters", "of": {"nucleus": "193Ir"}, "method": {"name": "r²SCAN", "program": "dft", "known_error": "These runs use the DFT code's usual PAW data, as the ground state did."}, "notes": ["The hyperfine field rests on the calculated magnetic order, leaves out its orbital and dipolar parts, which can be as large, and isn't given as a value. It has hardly been tested at this nucleus, and may be several times off.", "Spin–orbit coupling is left out, which can move the gradients at and beside Ir. In our tests it moved some heavy elements' by next to nothing, and Bi's in Bi₂Se₃ by over half.", "The gradients are those of the magnetic state, whose order, uneven filling of the orbitals or slight distortion can give a site a gradient or an asymmetry that the structure's symmetry forbids."], "caution": "The crystal's structure or ground state is in some doubt; see the notes after the results.", "values": {"sites": {"Ir": {"isomer_shift_mm_per_s": 1.15, "quadrupole_splitting_mm_per_s": 1.75, "Vzz_1e21_V_per_m2": 11.0, "asymmetry": 0.48, "Vzz_axis": "along a", "contact_hyperfine_field_T": null}}}, "structure": {"cell": {"a": 3.557, "b": 3.787, "c": 3.808}, "sites": [["V", "1a", 0, 0, 0], ["Ni", "1g", 0, 0.5, 0.5], ["Rh", "1d", 0.5, 0, 0.5], ["Ir", "1f", 0.5, 0.5, 0]], "relaxed_in": "r²SCAN", "starting_structure": "a calculated one from the Alexandria database"}, "ground_state": {"method": "r²SCAN", "program": "dft", "energy_above_hull_meV_per_atom": 19, "magnetic_order": "ferrimagnetic"}, "notes_on_the_results": {"notes": ["The parameters are for atoms at rest. Velocities are for the γ ray of 73 keV. The splitting has the sign of eQVzz, for the ground level's tabulated quadrupole moment Q of +751 mb (Stone, IAEA, INDC(NDS)-0833, 2021).", "At Ir the calculation gives a contact hyperfine field of −7.8 T, counted as positive along the crystal's net spin moment.", "By Löwdin's projections in the DFT code, Ir's d orbitals hold 7.98 electrons, and dxy + dx²−y² − (dxz + dyz)/2 − dz² is −0.04, with z along the axis of Vzz. These counts move charge from anions to cations, so they compare only between sites with like neighbours, and to about 0.03 electron. A positive imbalance makes Vzz more positive, but uneven p orbitals, which aren't counted, often outweigh it.", "The isomer shift is against Ir metal, from the density at the nucleus by a straight line that is fitted to the measured shifts of 7 sites. So few sites make the known error itself unsure, and five of them are complex ions, which we calculated in salts of our own choice.", "The remaining notes are on the crystal's structure and ground state.", "DFT often gives a metal weak moments that the real one lacks, so this one's may not be real."]}, "run_times": {"this_property": ["r²SCAN single point with electric field gradients (4 atoms, 19,320 k-points, spin-polarised): 2.0 min on 16 vCPUs (Intel Xeon).", "r²SCAN single point with electric field gradients on a coarser k-mesh as a check (4 atoms, 7,200 k-points, spin-polarised): 46 s on 16 vCPUs (Intel Xeon).", "r²SCAN single point (4 atoms, 4,056 k-points, spin-polarised): 65 s on 16 vCPUs (AMD EPYC).", "Together these used 62 vCPU-minutes."]}}